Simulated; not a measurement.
{"formula": "KNaCoBr4", "space_group": "P2_1/m", "property": "altermagnetism and spin splitting", "method": {"name": "r²SCAN+U+rVV10 (U = 2.3 eV on Co)", "program": "dft", "known_error": "Its classing of a given order agreed with a second analysis for all 137 antiferromagnets in our tests, so it is as sure as the calculated order and structure."}, "notes": ["These values belong to the calculated collinear order, which may well not be the real one, and another order would have others.", "In the calculated order, spins are opposed in half of the Co–Co pairs at 5.50 Å and in half at 6.23 Å. The real crystal's pattern can be another.", "The remaining notes are on the crystal's structure and ground state.", "In our tests on five chlorides and bromides, the gap in r²SCAN with a U was up to 1.5 eV too narrow.", "r²SCAN+U+rVV10 can choose the wrong magnetic order, or give one to a crystal that really has none."], "structure": {"cell": {"a": 6.975, "b": 7.281, "c": 8.627, "beta": 107.21}, "sites": [["K", "2e", 0.2386, 0.25, 0.0564], ["Na", "2e", 0.228, 0.25, 0.5586], ["Co", "2e", 0.7716, 0.25, 0.6797], ["Br", "2e", 0.5527, 0.25, 0.4077], ["Br", "2e", 0.58, 0.25, 0.8704], ["Br", "4f", -0.0051, 0.4962, 0.2696]], "relaxed_in": "r²SCAN+U+rVV10 (U = 2.3 eV on Co)", "starting_structure": "a calculated one from the Alexandria database"}, "values": {"is_altermagnet": false, "largest_spin_moment_within_a_sphere_μB": 2.59}, "ground_state": {"method": "r²SCAN+U+rVV10", "program": "dft", "energy_above_hull_meV_per_atom": 28, "magnetic_order": "antiferromagnetic"}, "notes_on_the_results": {"notes": ["It isn't an altermagnet, since a translation takes one spin's atoms to the other's, which makes the two spins' bands the same at every k-point. None of the orders that were searched is one."]}}